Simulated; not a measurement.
{"formula": "MgCu2Zn9", "space_group": "P6/mmm", "property": "electric field gradients and quadrupole couplings", "method": {"name": "r²SCAN", "program": "dft", "known_error": "In our tests on 74 crystals, 83 quadrupole couplings of various elements lay typically 10% from the measured ones, and within 25% four times in five, though small ones can be far off."}, "notes": ["The gradients are for atoms at rest. Vzz is the tensor's principal value of largest size. A coupling is the size of eQVzz/h, for the isotope's tabulated quadrupole moment Q (Stone, IAEA, INDC(NDS)-0833, 2021). A site's number counts its element's sites in the structure's order."], "caution": "Some of these results are doubtful; see the notes after them.", "values": {"sites": {"Mg": {"Vzz_1e21_V_per_m2": -0.39, "asymmetry": 0.0, "isotope": "25Mg", "quadrupole_coupling_size_MHz": 1.9, "highest_NQR_line_MHz": 0.569}, "Cu": {"Vzz_1e21_V_per_m2": 1.58, "asymmetry": 0.0, "Vzz_axis": "along c", "isotope": "63Cu", "quadrupole_coupling_size_MHz": 8.42, "highest_NQR_line_MHz": 4.21}, "Zn1": {"Vzz_1e21_V_per_m2": -5.4, "asymmetry": 0.43, "isotope": "67Zn", "quadrupole_coupling_size_MHz": 15.9, "highest_NQR_line_MHz": 4.63}, "Zn2": {"Vzz_1e21_V_per_m2": 1.62, "asymmetry": 0.89, "isotope": "67Zn", "quadrupole_coupling_size_MHz": 4.77, "highest_NQR_line_MHz": 1.28}}}, "structure": {"cell": {"a": 8.36, "c": 2.835}, "sites": [["Mg", "1a", 0, 0, 0], ["Cu", "2c", "1/3", "2/3", 0], ["Zn", "3f", 0.5, 0, 0], ["Zn", "6m", 0.1816, 0.3632, 0.5]], "relaxed_in": "r²SCAN", "starting_structure": "a calculated one from the Alexandria database"}, "ground_state": {"method": "r²SCAN", "program": "dft", "energy_above_hull_meV_per_atom": 55, "magnetic_order": "none"}, "notes_on_the_results": {"notes": ["By Löwdin's projections, Cu's d orbitals hold 9.83 electrons, and dxy + dx²−y² − (dxz + dyz)/2 − dz² is −0.04, with z along the axis of Vzz. These counts move charge from anions to cations, so they compare only between sites with like neighbours, and to about 0.03 electron. A positive imbalance makes Vzz more positive, but uneven p orbitals, which aren't counted, often outweigh it.", "At Mg, Zn1 and Zn2, a coarser mesh of k-points may change the gradient by up to a quarter, or by 0.04 × 10²¹ V/m² where it is small.", "Where the asymmetry is near 1, Vzz's sign and axis say little."]}, "run_times": {"this_property": ["r²SCAN single point with electric field gradients (12 atoms, 1,408 k-points): 13 s on 16 vCPUs (AMD EPYC).", "r²SCAN single point with electric field gradients (12 atoms, 612 k-points): 25 s on 4 vCPUs (AMD EPYC).", "r²SCAN single point (12 atoms, 648 k-points): 37 s on 4 vCPUs (AMD EPYC).", "Together these used 7.6 vCPU-minutes."]}}